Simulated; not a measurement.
{"formula": "Sc2FeAu", "space_group": "P4/mmm", "property": "Bader charges", "method": {"name": "r²SCAN, with Bader's analysis of the density", "program": "our DFT code", "known_error": "In our tests on over 100 crystals, our DFT code's and VASP's mean charges of an element differed by 0.01 e in the median, and by about 0.3 e at most, in perchlorates, where our DFT code's match a calculation with all the electrons."}, "notes": ["A Bader charge is not an oxidation state: in a salt it's usually smaller, and in an alloy it also counts how the atoms share the space.", "Our own script averages the atoms' charges, and gives any maximum of the density on a bond between two like atoms of a non-metal or metalloid to those atoms.", "Electrons between the atoms, as in an electride, count as an atom's unless the density has a maximum there.", "The values leave out spin–orbit coupling.", "The remaining notes are on the crystal's structure and ground state.", "r²SCAN puts the magnetic metals Cr, Fe and Co too low in energy beside many of their compounds, so one that has been made can seem unstable, most of all where that element is among its competing phases.", "r²SCAN can give a metal moments that are too large, or that the real one lacks, and can choose the wrong order."], "structure": {"cell": {"a": 3.284, "c": 6.607}, "sites": [["Sc", "2g", 0, 0, 0.2329], ["Fe", "1c", 0.5, 0.5, 0], ["Au", "1d", 0.5, 0.5, 0.5]], "relaxed_in": "r²SCAN", "starting_structure": "a calculated one from the Alexandria database"}, "values": {"mean_charges_e": {"Sc": 1.48, "Fe": -1.38, "Au": -1.58}, "mean_basin_volumes_Å3": {"Sc": 11.2, "Fe": 21.9, "Au": 26.9}}, "ground_state": {"method": "r²SCAN", "program": "our DFT code", "energy_above_hull_meV_per_atom": 126, "magnetic_order": "ferromagnetic"}, "run_times": {"this_property": ["Our DFT code, r²SCAN single point with Bader charges (4 atoms, 3,136 k-points, spin-polarised): 1.9 min on 4 vCPUs (AMD EPYC)."]}}